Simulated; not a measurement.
{"formula": "Ca3V2O8", "space_group": "C2/m", "property": "spin–orbit splittings at the band edges", "method": {"name": "r²SCAN with spin–orbit coupling", "program": "dft", "known_error": "In our tests on 11 semiconductors with no atom heavier than tellurium, r²SCAN's split-off energies were typically 5% under the measured ones (in Carrier and Wei, arXiv:cond-mat/0403409), while its gaps are usually too narrow, and its spin splittings have had only one test against measurement (Sakano et al., arXiv:1205.3005)."}, "notes": ["The bands, and so the gap, were made self-consistent with spin–orbit coupling, with no atom moved.", "The crystal has an inversion, which with time reversal keeps every level twofold, so no band's spins are split.", "Coordinates of k are in the reciprocal axes of the conventional cell.", "The remaining notes are on the crystal's structure and ground state.", "In our tests on thirteen oxides of pentavalent V, the gap in r²SCAN was from 13% narrower than the measured one to 30% wider, and more often wider."], "structure": {"cell": {"a": 9.819, "b": 5.498, "c": 6.838, "beta": 114.37}, "sites": [["Ca", "2a", 0, 0, 0], ["Ca", "4i", 0.1763, 0, 0.5851], ["V", "4i", 0.3943, 0, 0.2079], ["O", "4i", 0.2577, 0, 0.3055], ["O", "4i", 0.3177, 0, 0.9387], ["O", "8j", -0.0013, 0.2407, 0.2947]], "relaxed_in": "r²SCAN", "starting_structure": "a calculated one from the Materials Project"}, "values": {"r²SCAN_gap_without_the_coupling_eV": 3.88, "r²SCAN_gap_with_the_coupling_eV": 3.88, "valence_top_at": "near k = (0.35, 0, −0.52)", "conduction_bottom_at": "zone-boundary point k = (0.5, 0.5, 0)", "valence_spin_splitting_meV": 0, "valence_spin_splitting_coefficient_α_eV_Å": 0, "conduction_spin_splitting_meV": 0, "conduction_spin_splitting_coefficient_α_eV_Å": 0}, "measured": ["Measured on Ca3V2O8 (R3c): band gap 3.55 eV (powder, UV-vis diffuse reflectance).", "Measured on Ca3(VO4)2 (R3c): optical gap 3.5 eV (fundamental absorption boundary, optical absorption)."], "ground_state": {"method": "r²SCAN", "program": "dft", "energy_above_hull_meV_per_atom": 0, "magnetic_order": "none"}, "notes_on_the_results": {"notes": ["Without the coupling, neither edge is a threefold level that lies clear of the other bands, so no split-off energy is given."]}, "run_times": {"this_property": ["r²SCAN+SOC single point with band energies (13 atoms, 60 k-points, with a search for the band edges): 2.4 min on 16 vCPUs (AMD EPYC)."]}}